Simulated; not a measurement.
{"formula": "K2NpSnS4", "space_group": "P2/m", "property": "effective masses", "method": {"name": "r²SCAN+rVV10 without spin–orbit coupling or phonons, as the bare bands' conductivity masses, averaged over each edge's carriers at 300 K", "program": "The DFT code and BoltzTraP2 26.3.1", "known_error": "We have no test on magnets or on bands as narrow as its electrons', whose masses depend strongly on the functional, and whose real carriers often hop as small polarons."}, "notes": ["A carrier's mass is the harmonic mean over directions.", "The distance to the next band is the least at one k-point, among the states within 0.1 eV of the edge.", "The moments are held in their order, which a real crystal may have lost at 300 K. Another order, even of nearly the same energy, can halve or double a heavy mass.", "Values are capped at 50 mₑ. A heavier mass is only rough, and the interpolation's noise can make it far too light.", "In reality an actinide's 5f bands are much changed by spin–orbit coupling and by correlation, which are left out, so the figures for any edge that is made of them are only a rough guide.", "The remaining notes are on the crystal's structure and ground state.", "A partly filled 5f shell has several states in r²SCAN, and a calculation can end in one that is up to 0.1 eV per atom above the lowest, with another gap and another ranking of the magnetic orders.", "The ground state's moments on neptunium are the spins alone, without the orbital moments that spin–orbit coupling brings. The real moments on neptunium, and their order, may be quite different, or they may vanish.", "r²SCAN puts the filled 5f levels of neptunium too high and the empty ones too low, so the real gap may be much wider than r²SCAN's.", "r²SCAN+rVV10 can choose the wrong magnetic order, or give one to a crystal that really has none."], "caution": "Some of these results are doubtful; see the notes after them.", "structure": {"cell": {"a": 7.258, "b": 4.107, "c": 7.493, "beta": 107.78}, "sites": [["K", "1a", 0, 0, 0], ["K", "1e", 0.5, 0.5, 0], ["Np", "1f", 0, 0.5, 0.5], ["Sn", "1g", 0.5, 0, 0.5], ["S", "2m", 0.2217, 0, 0.7033], ["S", "2n", 0.2433, 0.5, 0.2955]], "relaxed_in": "r²SCAN+rVV10", "starting_structure": "a calculated one from the Alexandria database"}, "values": {"electron_mass_mₑ": 7.3, "electron_masses_by_direction_mₑ": {"along b": 3.0, "along a": 13, "normal to the ab plane": "over 50"}, "electron_density_of_states_mass_mₑ": 12, "effective_density_of_conduction_states_at_300_K_per_cm3": 1e+21, "distance_to_the_next_conduction_band_of_its_spin_eV": 0.0, "hole_mass_mₑ": 0.82, "hole_masses_by_direction_mₑ": {"at 7° from a": 0.38, "along b": 1.2, "at 7° from the normal to the ab plane": 3.9}, "hole_density_of_states_mass_mₑ": 1.1, "effective_density_of_valence_states_at_300_K_per_cm3": 3e+19, "distance_to_the_next_valence_band_of_its_spin_eV": 0.44}, "ground_state": {"method": "r²SCAN+rVV10", "program": "dft", "energy_above_hull_meV_per_atom": 13, "magnetic_order": "antiferromagnetic"}, "notes_on_the_results": {"notes": ["Electrons: 3.00 mₑ along b, 12.8 along a and 370 normal to the ab plane, with a harmonic mean of 7.25. Their density-of-states mass, with all bands and valleys, is 11.8 mₑ. At the edge's own wavevector, the next band of its spin lies 0.19 eV higher. Among the states within 0.1 eV of the edge, that vertical distance falls to zero.", "The gap of these bands, 0.56 eV, is well under HSE06's, 1.28, so their edges may be other states than the real ones, or have other shapes.", "The magnetic cell is twice as large as the crystal's primitive cell. That folds the bands, so the next band can be the same one, brought from another wavevector."]}, "run_times": {"this_property": ["r²SCAN+rVV10 single point with band energies, 6 runs (16 atoms, 100 k-points, spin-polarised): from 68 s (bands at 1 k-point) to 4.5 min (bands at 320 k-points) on 16 vCPUs, summing to 15 min.", "BoltzTraP2, band interpolation and Boltzmann transport (16 atoms, 10 bands, 535 irreducible k-points): 6 s on 4 vCPUs (AMD EPYC).", "Together these used 4.1 vCPU-hours."]}}